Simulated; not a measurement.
{"formula": "Cd2SiO4", "space_group": "Fddd", "property": "relaxed structure and ground state", "method": {"name": "PBEsol", "program": "dft", "in_general": "The crystal is relaxed with density functional theory in a plane-wave PAW code, using PBEsol, a GGA functional, with spin. DFT starts from a learned potential's guess (PET-MAD or PET-OMat) where that lies near the starting structure, and from the starting structure too where the guess goes far. A few collinear magnetic orders are tried wherever a moment survives, and the relaxation keeps the starting symmetry unless such an order lowers it. All this is at 0 K, for perfectly ordered crystals, without zero-point energy, spin–orbit coupling, a Hubbard U or long-range dispersion forces."}, "structure": {"origin_choice": 2, "cell": {"a": 6.004, "b": 9.826, "c": 11.82}, "sites": [["Cd", "16f", 0.125, 0.4398, 0.125], ["Si", "8a", 0.125, 0.125, 0.125], ["O", "32h", 0.0308, 0.27, 0.4495]], "relaxed_in": "PBEsol", "starting_structure": "a calculated one from the Materials Project", "before_relaxation": {"space_group": "Fddd", "origin_choice": 2, "cell": {"a": 6.018, "b": 9.836, "c": 11.923}, "sites": [["Cd", "16f", 0.125, 0.4408, 0.125], ["Si", "8a", 0.125, 0.125, 0.125], ["O", "32h", 0.0307, 0.2712, 0.4487]]}}, "values": {"volume_Å3_per_atom": 12.45, "density_g_per_cm3": 6.04, "formation_energy_eV_per_atom": -1.882, "band_gap_eV": 1.58, "least_direct_gap_eV": 1.69, "magnetic_order": "none"}, "notes_on_the_results": {"notes": ["Relaxed Cd₂SiO₄: space group Fddd, 14 atoms in the primitive cell, 12.45 Å³ per atom, 6.04 g/cm³", "Neighbours: Cd has 6 O (2 at 2.19, 2 at 2.38 and 2 at 2.43 Å) [distorted CdO₆ trigonal prism]. Si has 4 O at 1.65 Å [SiO₄ tetrahedron, angles 102 to 115°]. O has 1 Si at 1.65 Å and 3 Cd (1 at 2.19, 1 at 2.38 and 1 at 2.43 Å). The shortest Cd–Si distance is 3.09 Å and Cd–Cd 3.26 Å.", "Formation energy: −1.882 eV per atom, from hcp Cd (space group P6_3/mmc), Si (space group Fd-3m) and O₂ molecules.", "Magnetism: no moments survive from a start with parallel spins.", "Band gap (PBEsol): 1.58 eV, indirect, from a point near k = (0, 0, 0.67) to Γ. The least direct gap is 1.69 eV, at Γ. Here k is in the reciprocal axes of the conventional cell."]}, "run_times": {"this_calculation": ["PBEsol single point, 2 runs (14 atoms): 8 s (63 k-points, spin-polarised) and 11 s (245 k-points) on 4 vCPUs (Intel Xeon).", "PBEsol relaxation (14 atoms, 63 k-points, 6 steps): 6 s on 4 vCPUs (AMD EPYC).", "PBEsol single point with band energies, 2 runs (14 atoms, 63 k-points): 7 s (bands at 29 k-points) and 12 s (bands at 89 k-points) on 4 vCPUs (Intel Xeon).", "Together these used 2.9 vCPU-minutes."]}}